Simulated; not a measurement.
{"formula": "ScTeSe4", "space_group": "C2/m", "property": "surface energy and work function", "of": {"face": "(1 1 0)", "termination": "half a plane of Te, with Se at 0.46 Å beneath it as cut"}, "method": {"name": "r²SCAN+rVV10 on a slab", "program": "dft", "known_error": "In our r²SCAN tests, work functions were 0.2 eV too low on average and up to 0.7 (37 faces of 16 crystals), and five elements' mean surface energies within 21% of measurement; compounds' are untested."}, "notes": ["The surface stress is rough: in our test on one face of a metal, it went from 0.8 to 1.9 N/m with the mesh and the thickness.", "Layers, chains or molecules can stay where the learned potential left them, with forces under the limit, so the outer atoms' moves are unsure.", "The cut leaves half of one plane on each side, and a face that ends in a whole plane can have very different values.", "The cut breaks 7.1 Te–Se (2.74 to 2.77 Å) and 4.7 Sc–Se (2.69 Å) bonds per nm², for the two new faces together.", "The slab is bare and stoichiometric. A learned potential (PET-OMat) chose its cut and starting positions, from which r²SCAN+rVV10 relaxed it. A reconstruction may have been missed, and no other thickness was tried.", "The values leave out spin–orbit coupling."], "caution": "Some of these results are doubtful; see the notes after them.", "values": {"surface_energy_J_per_m2": 0.21, "work_function_eV": 4.93, "tensile_surface_stress_averaged_over_directions_N_per_m": 0.0, "outer_atoms_move_out_from_slab_middle_A": {"Te": -0.04}}, "structure": {"cell": {"a": 12.078, "b": 3.825, "c": 6.755, "beta": 96.62}, "sites": [["Sc", "2a", 0, 0, 0], ["Te", "2d", 0, 0.5, 0.5], ["Se", "4i", 0.135, 0, 0.3532], ["Se", "4i", 0.3728, 0, 0.1378]], "relaxed_in": "r²SCAN+rVV10", "starting_structure": "a calculated one from the Alexandria database", "slab": {"atoms": 60, "thickness_A": 18.2, "surface_cell": {"a": 6.75, "b": 12.67, "gamma": 83.7}}}, "ground_state": {"method": "r²SCAN+rVV10", "program": "dft", "energy_above_hull_meV_per_atom": 109, "magnetic_order": "none"}, "notes_on_the_results": {"notes": ["Relaxing forms new Se–Se bonds of 2.35 Å.", "It moves Se atoms by up to 1.9 Å, so the values are of a face that has rearranged, and may no longer end as it was cut."]}, "run_times": {"this_property": ["The learned potential PET-OMat, first guess at the structure, which DFT may not use (6 atoms): 9 s on 4 vCPUs (Intel Xeon).", "The learned potential PET-OMat, screening and relaxations of candidate slabs, 3 runs (at most 112 atoms): from 20 s (1 face) to 2.8 min (14 faces) on 16 vCPUs, summing to 4.0 min.", "r²SCAN+rVV10 relaxation in a fixed cell, 3 runs (cell with vacuum): from 54 s (18 atoms, 60 k-points, 4 steps) to 3.5 min (60 atoms, 15 k-points, 8 steps) on 16 vCPUs, summing to 6.6 min.", "r²SCAN+rVV10 single point, 6 runs: from 17 s (6 atoms, 1,320 k-points) to 5.3 min (60 atoms, 28 k-points, cell with vacuum) on 16 vCPUs, summing to 11 min.", "Together these used 5.7 vCPU-hours.", "These runs were for 3 cuts of its faces together."]}}